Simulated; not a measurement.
{"formula": "ZnS", "space_group": "P6_3mc", "property": "core-level binding energy in X-ray photoemission", "of": {"line": "S 2p3/2"}, "method": {"name": "HSE06 without the valence electrons' spin–orbit coupling, with a core electron taken out of one atom in a supercell of 48 atoms, and the valence electrons relaxed (ΔSCF)", "program": "dft", "known_error": "In our tests without moments, this calculation in HSE06 missed 25 measured lines of B to Ti by 0.45 eV on average, mostly on the low side."}, "notes": ["The hole leaves the supercell charged. The DFT code adds 0.39 eV for its periodic images, with the electrons' permittivity of 5.4 that it gives in r²SCAN.", "Counted from the valence band's top, an energy tells as much of that top as of the atom's charge, and a spectrum that is counted from the Fermi level would lie higher.", "The energies are the calculation's own, with no measured line to set their scale. In the supercell, the DFT code's search for a lower state of the electrons was off. Satellites, vibrations and surfaces are left out.", "The remaining notes are on the crystal's structure and ground state.", "The gap in r²SCAN is typically 20 to 30% too narrow, by our tests."], "structure": {"cell": {"a": 3.806, "c": 6.245}, "sites": [["Zn", "2b", "1/3", "2/3", 0], ["S", "2b", "1/3", "2/3", 0.3743]], "relaxed_in": "r²SCAN", "starting_structure": "a measured one from the Crystallography Open Database"}, "values": {"binding_energy_from_the_valence_band_top_eV": 160.32, "counted_from": "the valence band's top"}, "ground_state": {"method": "r²SCAN", "program": "dft", "energy_above_hull_meV_per_atom": 0, "magnetic_order": "none"}, "notes_on_the_results": {"notes": ["The same calculation in plain r²SCAN gives 162.85 eV. Part of that difference is the core's own, and alike in all of the element's crystals."]}, "run_times": {"this_property": ["HSE06 single point (4 atoms, 144 k-points): 8 s on 16 vCPUs (AMD EPYC).", "r²SCAN DFPT permittivity and Born charges with their ground state (4 atoms, 320 k-points, further k-points of its own for the field's response): 13 s on 4 vCPUs (AMD EPYC).", "pydefect, image-charge correction: 2 s on 4 vCPUs (AMD EPYC).", "HSE06 ΔSCF core-level binding energy from a ground state and a spin-polarised core-hole run (48 atoms, 9 k-points): 24 min on 32 vCPUs (AMD EPYC).", "r²SCAN single point (4 atoms, 108 k-points): 7 s on 4 vCPUs (AMD EPYC).", "r²SCAN ΔSCF core-level binding energy from a ground state and a spin-polarised core-hole run (48 atoms, 9 k-points): 82 s on 16 vCPUs (AMD EPYC).", "Together these used 13 vCPU-hours."]}}